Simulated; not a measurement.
{"formula": "Mg2Rh3Sn", "space_group": "P-3m1", "property": "orbital make-up of the electronic states", "method": {"name": "r²SCAN, with Löwdin's projections of the states", "program": "our DFT code", "known_error": "In our tests on 61 crystals, our DFT code and VASP agreed within 0.05 eV on a centre and 1 point on a share nine times in ten, but another choice of orbitals often changes a share by 10 to 60% of itself, and typically moves a centre by 0.1 eV, or by 0.3 for an early metal's d and 0.7 for a metal's p."}, "notes": ["Our DFT code projects the states on free atoms' orbitals, made orthogonal by Löwdin's method, and our own script averages over energy, so counts and shares are approximate.", "A shell's centre is the mean energy of the middle 80% of its filled states, over all its element's atoms, and its marks are the means around their 10% and 90% points. Its count includes its share of the bonds, so a formally empty shell has one too.", "Energies are from the Fermi level, and states are counted down to −12 eV, or −17 for Sn 5s and Sn 5p. A shell may have gaps between its marks, so its centre is a mean and needn't be a level. Weight in a distant band can pull a mark far out, and the centre too.", "Densities of states are of both spins, and are converged to about 5%, except beside narrow peaks and in dips. Those at the Fermi level are averaged over about 0.1 eV, so beside a steep edge they take in its tail.", "The rest of the states lies in shells that aren't named, such as most elements' outer s, or in no orbital, as between the atoms. Most metals' empty p shells aren't projected on, so their neighbours' counts and shares take in part of that weight.", "These states are calculated without spin–orbit coupling, which would split Sn 5p."], "structure": {"cell": {"a": 4.425, "c": 5.389}, "sites": [["Mg", "2d", "1/3", "2/3", 0.1554], ["Rh", "1a", 0, 0, 0], ["Rh", "2d", "1/3", "2/3", 0.6608], ["Sn", "1b", 0, 0, 0.5]], "relaxed_in": "r²SCAN", "starting_structure": "a calculated one from the Open Quantum Materials Database"}, "values": {"filled_shells": {"Rh 4d": {"electrons_per_atom": 8.7, "centre_eV": -2.27, "lower_mark_eV": -4.1, "upper_mark_eV": -1.0}, "Sn 5s": {"electrons_per_atom": 1.3, "centre_eV": -8.47, "lower_mark_eV": -9.5, "upper_mark_eV": -4.0}, "Sn 5p": {"electrons_per_atom": 2.9, "centre_eV": -3.98, "lower_mark_eV": -5.7, "upper_mark_eV": -1.2}}, "states_at_the_fermi_level_per_eV_per_atom": 0.23, "mean_states_per_eV_per_atom_in_ranges_from_the_fermi_level": {"−1.5 to 0 eV": 0.93, "−0.3 to 0 eV": 0.26, "0 to 0.3 eV": 0.18, "0 to 1.5 eV": 0.33}, "shares_at_the_fermi_level_percent": {"Rh 4d": 72, "Sn 5p": 9, "Sn 5s": 2, "the rest": 16}, "states_at_the_fermi_level_per_eV_per_atom_of_its_element": {"Rh 4d": 0.34, "Sn 5s": 0.03, "Sn 5p": 0.13}}, "ground_state": {"method": "r²SCAN", "program": "our DFT code", "energy_above_hull_meV_per_atom": 0, "magnetic_order": "none"}, "notes_on_the_results": {"notes": ["Within 1.5 eV of the Fermi level the density of states, per eV and atom and averaged over about 0.1 eV, is highest (2.31) at the lower end of that range. Within 1.5 eV of the Fermi level it is lowest (0.15) at +0.25 eV."]}, "run_times": {"this_property": ["Our DFT code, r²SCAN single point with density of states (6 atoms, 567 k-points, 3,468-point k-mesh for the density of states): 27 s on 4 vCPUs (AMD EPYC)."]}}